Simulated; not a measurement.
{"formula": "La6MgSn2S14", "space_group": "P3", "property": "Mössbauer parameters", "of": {"nucleus": "119Sn"}, "method": {"name": "r²SCAN", "program": "dft", "known_error": "In our tests its isomer shifts missed 27 measured ones by 0.12 mm/s on average, and its splittings were typically a quarter off, and too large for tin(II)."}, "notes": ["The parameters are for atoms at rest. Velocities are for the γ ray of 23.87 keV. The splitting has the sign of eQVzz, for the excited level's tabulated quadrupole moment Q of −132 mb (Stone, IAEA, INDC(NDS)-0833, 2021). A site's number counts its element's sites in the structure's order.", "The isomer shift is against CaSnO₃ or SnO₂, from the density at the nucleus by a straight line that is fitted to the measured shifts of 27 sites. How well it ranks similar crystals hasn't been tested.", "Spin–orbit coupling is left out, which can move the gradients at and beside Sn. In our tests it moved some heavy elements' by next to nothing, and Bi's in Bi₂Se₃ by over half.", "The remaining notes are on the crystal's structure and ground state.", "The gap in r²SCAN is typically 20 to 30% too narrow, by our tests."], "structure": {"cell": {"a": 10.38, "c": 6.04}, "sites": [["La", "3d", 0.1323, 0.3577, 0], ["La", "3d", 0.356, 0.2226, 0.4949], ["Mg", "1a", 0, 0, 0.7741], ["Sn", "1b", "1/3", "2/3", 0.4249], ["Sn", "1c", "2/3", "1/3", 0.9164], ["S", "1b", "1/3", "2/3", 0.8137], ["S", "1c", "2/3", "1/3", 0.3061], ["S", "3d", 0.0928, 0.5782, 0.2589], ["S", "3d", 0.0944, 0.2452, 0.5405], ["S", "3d", 0.2456, 0.1537, 0.0111], ["S", "3d", 0.5164, 0.0923, 0.7523]], "relaxed_in": "r²SCAN", "starting_structure": "a guess, made by putting other elements into another crystal's structure, and relaxing or resizing it with learned potentials"}, "values": {"sites": {"Sn1": {"isomer_shift_mm_per_s": 1.32, "quadrupole_splitting_mm_per_s": 0.36, "Vzz_1e21_V_per_m2": -4.31, "asymmetry": 0, "Vzz_axis": "along c (towards a neighbouring S)"}, "Sn2": {"isomer_shift_mm_per_s": 1.32, "quadrupole_splitting_mm_per_s": 0.27, "Vzz_1e21_V_per_m2": -3.3, "asymmetry": 0, "Vzz_axis": "along c (towards a neighbouring S)"}}, "mean_isomer_shift_mm_per_s": 1.32}, "ground_state": {"method": "r²SCAN", "program": "dft", "energy_above_hull_meV_per_atom": 0, "magnetic_order": "none"}, "notes_on_the_results": {"notes": ["By Löwdin's projections, Sn1's valence shell holds 1.14 s and 1.99 p electrons, of which the p orbital along the axis of Vzz holds 0.67 electrons, and the two across it 0.66 each on average; Sn2's valence shell holds 1.14 s and 1.99 p electrons, of which the p orbital along the axis of Vzz holds 0.67 electrons, and the two across it 0.66 each on average. These counts move charge from anions to cations, so they compare only between sites with like neighbours, and to about 0.03 electron. In our tests an imbalance of under 0.2 electron followed the gradient poorly. In a few test crystals an s electron was worth about +3.6 mm/s of shift, and a p electron −0.4."]}, "run_times": {"this_property": ["r²SCAN single point with electric field gradients (23 atoms, 72 k-points): 20 s on 16 vCPUs (AMD EPYC).", "r²SCAN single point (23 atoms, 72 k-points): 20 s on 16 vCPUs (AMD EPYC).", "Together these used 11 vCPU-minutes."]}}